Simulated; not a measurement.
{"formula": "Mg3IrAl3Si2", "space_group": "P-62m", "property": "Mössbauer parameters", "of": {"nucleus": "193Ir"}, "method": {"name": "r²SCAN", "program": "dft", "known_error": "These runs use's own PAW data, which differ from the ground state's."}, "notes": ["Spin–orbit coupling is left out, which can move the gradients at and beside Ir. In our tests it moved some heavy elements' by next to nothing, and Bi's in Bi₂Se₃ by over half."], "values": {"sites": {"Ir": {"isomer_shift_mm_per_s": 1.03, "quadrupole_splitting_mm_per_s": 1.2, "Vzz_1e21_V_per_m2": 7.76, "asymmetry": 0, "Vzz_axis": "along c"}}}, "structure": {"cell": {"a": 6.674, "c": 3.971}, "sites": [["Mg", "3f", 0.4048, 0, 0], ["Ir", "1a", 0, 0, 0], ["Al", "3g", 0.7559, 0, 0.5], ["Si", "2d", "1/3", "2/3", 0.5]], "relaxed_in": "r²SCAN", "starting_structure": "a calculated one from the Alexandria database"}, "ground_state": {"method": "r²SCAN", "program": "dft", "energy_above_hull_meV_per_atom": 60, "magnetic_order": "none"}, "notes_on_the_results": {"notes": ["The parameters are for atoms at rest. Velocities are for the γ ray of 73 keV. The splitting has the sign of eQVzz, for the ground level's tabulated quadrupole moment Q of +751 mb (Stone, IAEA, INDC(NDS)-0833, 2021).", "At Ir, a coarser mesh of k-points changes the quadrupole splitting by 0.10 mm/s.", "By Löwdin's projections in the DFT code, Ir's d orbitals hold 8.44 electrons, and dxy + dx²−y² − (dxz + dyz)/2 − dz² is +0.14, with z along the axis of Vzz. These counts move charge from anions to cations, so they compare only between sites with like neighbours, and to about 0.03 electron. A positive imbalance makes Vzz more positive, but uneven p orbitals, which aren't counted, often outweigh it.", "The isomer shift is against Ir metal, from the density at the nucleus by a straight line that is fitted to the measured shifts of 7 sites. So few sites make the known error itself unsure, and five of them are complex ions, which we calculated in salts of our own choice."]}, "run_times": {"this_property": ["r²SCAN single point with electric field gradients (9 atoms, 3,024 k-points): 83 s on 4 vCPUs (Intel Xeon).", "r²SCAN single point with electric field gradients on a coarser k-mesh as a check (9 atoms, 1,600 k-points): 18 s on 4 vCPUs (Intel Xeon).", "r²SCAN single point (9 atoms, 832 k-points): 18 s on 4 vCPUs (AMD EPYC).", "Together these used 7.9 vCPU-minutes."]}}